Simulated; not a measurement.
{"property": "adsorption energy", "adsorbate": "Si(nPr)(OMe)3", "adsorbate_name": "trimethoxy(propyl)silane", "adsorbate_formula": "C6H16O3Si", "surface": "bare W(110)", "series": ["Adsorption of Si(nPr)(OMe)3 on the close-packed faces of bare metals, changing the metal", "Adsorption of Si(nPr)(OMe)3 on the metals, nitrides and oxides that meet in selective deposition, changing the surface"], "definition": "The energy of the slab with one adsorbate, less those of the relaxed clean slab and the free adsorbate, so that a negative one means binding. It has no zero-point, thermal or spin–orbit term.", "method": "Plane-wave PAW DFT, with a dipole correction and Gaussian smearing of 0.2 eV, extrapolated to none. r²SCAN+rVV10 relaxed the slabs at a cutoff of 570 eV with a shifted 2×2 mesh, and their energies are single points with a shifted 3×3 mesh. rev-vdW-DF2 and vdW-DF2 each relaxed the lowest structure and its references again, with no search of its own (so a looser form may be lower in it) and with the slab scaled to its own lattice, at 510 eV (570 for vdW-DF2). The free adsorbate is in a box, at Γ with 0.01 eV of smearing, relaxed from a conformer that the learned potential OrbMol chose. The DFT code's cutoffs are the middle of a smooth edge, and its single points have its search for lower electronic states. The slab's runs have no spin.", "slab": "The slab was cut from the bulk crystal, with 4 atomic layers. The lowest 2 are held at the bulk's places. Its pattern was then repeated in a wider cell. Its cell has 84 W, and one adsorbate on one side, which is 0.67 per nm².", "search": "The learned potential PET-MAD with D3 and another learned potential proposed poses from 240 starts and 48 further moves. DFT took a few steps in 10 trials, and went on to relax 3. The search was for the whole molecule, and didn't look for its reactions, whose products may lie much lower. Starts were put in contact, so a barrier may lie between the gas and a structure here.", "known_errors": "Against 16 measured energies of NH₃ and small organic molecules on Cu, Ag, Au and Pt, r²SCAN+rVV10 failed our check. It missed them by 0.22 eV on average (31% of their mean), always binding too strongly, and changes between like cases by 0.22 eV (42%). The other methods' errors in the energies were 11% in rev-vdW-DF2, 34% in vdW-DF2 and 55% in RPBE (4 cases). None of those adsorbates had Si. Against the RPA on its own structures, on Cu, Ru, Mo and TiN, r²SCAN+rVV10 bound molecules more strongly by 0.42 eV on average (44%, in 38 cases), and atoms and radicals by 0.45 eV (12%, in 17). rev-vdW-DF2 did so by 21% and 13%. In 70 random cases, two searches that were at least as thorough as this one differed by over 0.05 eV in five (by up to 1.2 eV, or about 50%), and in a sixth only one of them found a minimum with the molecule whole. So a lower structure is missed in a few per cent or more. In 25 cases, 1.3 to 2 times the area moved the energy by 0.02 eV on average (1%), and 0.19 at most. On ten metallic faces two more held layers moved CO's and O's energies by 0.06 eV on average (2%), and by 0.13 at most.", "doubts": ["Some of these results are doubtful; see the notes after them."], "adsorption_energy_eV": {"r²SCAN+rVV10": -2.39, "rev-vdW-DF2": null, "vdW-DF2": null}, "why_null": {"rev-vdW-DF2": "It didn't keep this form in that functional. It is split into C5H13O2Si (bonded to the surface's W) and CH3O (bonded to the surface's W). Within the adsorbate 1 Si–O bond opened.", "vdW-DF2": "It didn't keep this form in that functional. It is split into C5H13O2Si (bonded to the surface's W) and CH3O (bonded to the surface's W). Within the adsorbate 1 Si–O bond opened."}, "lower_product_from_another_start": {"about": "So in r²SCAN+rVV10 the whole adsorbate is at best metastable. The barrier to this wasn't calculated and may be high, and other products may lie lower.", "binding": "It is split into C5H13O2Si (bonded to the surface's W) and CH3O (bonded to the surface's W). Within the adsorbate 1 Si–O bond opened.", "energy_from_the_same_zero_eV": {"r²SCAN+rVV10": -2.76, "rev-vdW-DF2": -2.48, "vdW-DF2": -1.63}}, "in_r²SCAN+rVV10": {"geometry": {"about": "A bond here is a distance within 0.4 Å of the sum of two covalent radii, or 0.3 Å with H.", "binding": "2 of its O are each bonded to 1 W of the surface; its Si is bonded to 1 W of the surface; 1 of its O is bonded to 2 W of the surface.", "bonds_to_the_surface": {"adsorbate O (which had bonds to 1 C and 1 Si) to surface W": {"ang": [2.15, 2.2, 2.2, 2.33], "bond_index_ICOBI": [0.35, 0.33, 0.32, 0.25]}, "adsorbate Si (which had bonds to 1 C and 3 O) to surface W": {"ang": [2.6], "bond_index_ICOBI": [0.44]}}, "height_of_its_lowest_O_over_the_outermost_W_ang": 1.86, "its_most_changed_bonds_free_and_adsorbed_ang": {"Si–O": [[1.643, 2.082], [1.628, 1.764], [1.63, 1.729]], "Si–C": [[1.851, 1.88]], "C–O": [[1.418, 1.438], [1.421, 1.435], [1.418, 1.425]]}, "largest_move_in_the_slab_but_for_H_ang": {"W": 0.11}, "shortest_distance_to_its_periodic_images_ang": 6.48}, "parts_of_the_energy_eV": {"straining_the_slab": 0.29, "straining_the_adsorbate": 4.23, "between_its_periodic_images_without_the_slab": 0.0, "joining_the_two_in_those_shapes": -6.91}, "rVV10's_term_within_the_whole_eV": -0.96, "bader_charges_e": {"net_on_the_adsorbate's_atoms": -0.92, "at_its_closest_bonds_before_and_after": {"adsorbate Si (which had bonds to 1 C and 3 O)": [3.23, 2.14], "adsorbate O (which had bonds to 1 C and 1 Si)": [-1.42, -1.38], "surface W": [-0.06, 0.34]}}, "dipole_of_the_free_adsorbate_debye": 1.21, "work_function_clean_and_covered_eV": [4.99, 3.78], "d_band_centre_of_the_clean_site_from_the_fermi_level_eV": {"W": 0.01}, "other_relaxed_structures": [{"binding": "3 of its O are each bonded to 1 W of the surface.", "closest_bonds": ["adsorbate O (which had bonds to 1 C and 1 Si) to surface W, 2.09 Å", "adsorbate O (which had bonds to 1 C and 1 Si) to surface W, 2.12 Å"], "energy_from_the_same_zero_eV": -2.15}], "structure": {"about": "In Å, from the slab's nearest atom, with z along the outward normal.", "cell_ang": [[12.938, 0.0, 0.0], [-5.986, 11.47, 0.0], [0.0, 0.0, 31.0]], "adsorbate": ["Si 0.57 1.54 2.20", "C -1.92 2.07 5.58", "C -1.48 1.95 4.13", "C 0.04 1.87 3.97", "H -3.00 2.13 5.67", "H -1.58 1.20 6.16", "H -1.49 2.96 6.05", "H -1.95 1.07 3.67", "H -1.87 2.81 3.56", "H 0.52 2.74 4.41", "H 0.41 1.01 4.55", "C 0.74 4.54 2.68", "O 1.14 3.49 1.79", "H 1.51 4.66 3.45", "H -0.23 4.31 3.12", "H 0.67 5.50 2.13", "C 3.22 1.62 3.13", "O 2.26 1.17 2.17", "H 4.15 1.06 2.95", "H 3.42 2.69 3.00", "H 2.85 1.42 4.14", "C 0.49 -1.23 2.94", "O 0.02 -0.14 2.14", "H 0.21 -1.05 3.99", "H -0.01 -2.14 2.60", "H 1.57 -1.35 2.84"], "nearest_atoms_of_the_slab": ["W 0.00 0.00 0.00", "W 2.32 3.90 -0.03", "W 2.57 1.08 -0.01", "W -0.19 2.75 0.02", "W -0.42 5.53 -0.14", "W 0.21 -2.73 -0.12", "W 2.13 6.61 -0.10", "W 2.74 -1.64 -0.12", "W 5.05 2.21 -0.10", "W -2.53 -1.06 -0.11", "W 5.25 -0.53 -0.09", "W -0.56 8.25 -0.09", "W -2.69 1.68 -0.08"]}}, "orbital_levels_from_the_vacuum_eV": {"about": "An empty level within 1.2 eV of the vacuum is left out.", "r²SCAN+rVV10": {"free_adsorbate": {"highest_filled": -6.64}}}, "notes_on_the_results": {"doubts": ["It counts as whole, but has 1 Si–O bond stretched by over 18%, and so has gone part of the way to a reaction."]}, "runs_below": "They are those on the slab with its adsorbate, and any that ran out of memory. The references' had like inputs, and are left out with their warnings. The first steps were stopped after six on purpose, which the DFT code can call a failure.", "run_times": ["relaxations with a learned potential, and not DFT (110 atoms): 21 s on one shared H100.", "search for poses with the learned potential PET-MAD-S 1.6.0 and D3 (110 atoms): 1,586 s on 16 vCPUs (AMD EPYC).", "r²SCAN+rVV10 first steps from several poses in the DFT code, 3 runs (110 atoms): 1,214 to 2,688 s each on 8 vCPUs (AMD EPYC).", "r²SCAN+rVV10 relaxation, 3 runs (110 atoms): 1,567 to 2,908 s each on 8 vCPUs (AMD EPYC).", "r²SCAN+rVV10 single point, 3 runs (110 atoms): 500 to 997 s each on 16 vCPUs (AMD EPYC, Intel Xeon).", "rev-vdW-DF2 relaxation, 2 runs (110 atoms): 1,065 to 1,145 s each on 8 vCPUs (AMD EPYC).", "rev-vdW-DF2 single point, 2 runs (110 atoms): 133 to 141 s each on 16 vCPUs (AMD EPYC, Intel Xeon).", "run in the DFT code that needed more memory, 2 runs: 123 to 140 s each on 8 vCPUs (AMD EPYC).", "vdW-DF2 relaxation, 2 runs (110 atoms): 1,044 s each on 16 vCPUs (AMD EPYC).", "vdW-DF2 single point, 2 runs (110 atoms): 142 to 150 s each on 16 vCPUs (AMD EPYC)."]}